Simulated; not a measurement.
{"material": "amorphous Ga₂₉Se₇₁", "family": "infrared chalcogenide glasses", "design": {"base": "Se", "second": "Ga", "second_percent": 29, "third": null, "third_percent": 0, "fourth": null, "fourth_percent": 0}, "nominal_atomic_percent": {"Ga": 29.0, "Se": 71.0}, "method": "A learned potential (a NEP) made 4 melts of about 100 atoms at 1400 K. The DFT code then cooled them on r²SCAN+rVV10's own forces, from 1200 to 300 K at 14 K/ps under 0.3 GPa, at Γ, with large-core PAW datasets, a cutoff of 300 eV, a smearing of 0.15 eV, steps of 10 fs and a loose convergence of the electrons. It then relaxed the atoms and the volume at 0 K, with its usual datasets. The load was chosen to bring six trial glasses near their measured densities when a learned potential cooled them. So fast a quench leaves more disorder than a real glass has, and the composition may really crystallise or unmix. The DFT code calculated the cells in r²SCAN+rVV10 at Γ, without spin. A cell counts as relaxed if no force is over 0.15 eV/Å. A learned potential proposes how the ions follow a strain or a field, and directions in which it slides are pinned. That can leave one cell's modulus a fifth too high. The moduli are Voigt's averages, an upper bound. Neighbours are counted within 0.4 Å of the sum of their covalent radii but not across four-membered rings, and their means are over the atoms. The mean bond length averages each kind of bond's median. The formation energy is from the elements' crystals, in the same build and at the same cutoff but on their own k-meshes, with no correction. The electrons' responses are plain r²SCAN's. ε∞ and the Born charges are by perturbation theory, on a shifted 2×2×2 mesh. The spectrum is the DFT code's, of independent electrons on a 2×2×2 mesh, with the empty bands raised by HSE06's shift. Tauc's line is fitted where α is 100,000 to 400,000 per cm. The index is at 1550 nm, from that spectrum alone. The index leaves out the defects' absorption, below the Tauc gap or under 0.25 eV in r²SCAN. From that cut up to the foot of the range of Tauc's fit, or to 0.2 eV above the cut if that is higher, ε₂ is capped by a curve of Tauc's form, (1 − cut/E)², which is scaled to meet the spectrum there, so that ε₂ falls to zero with no step. That shape is a choice. The index's standard error holds the cut and the cap still. A nearly gapless cell's index can be a fifth from the others'. In plain r²SCAN the mean gap of the cells is 1.04 eV at Γ, but 0.99 eV on the spectrum's mesh, so a gap at Γ can overstate a cell's band gap.", "check_against_measurements": "None of these values has been checked against measurements.", "density_g_per_cm3": {"mean": 4.536, "standard_error": 0.042, "cells": 4}, "youngs_modulus_gpa": null, "refractive_index": {"mean": 2.609, "standard_error": 0.026, "cells": 4}, "static_dielectric_constant": {"mean": 11.696, "standard_error": 0.559, "cells": 4}, "tauc_gap_ev": {"mean": 1.524, "standard_error": 0.034, "cells": 4}, "mean_coordination": {"mean": 2.895, "standard_error": 0.004, "cells": 4}, "mean_bond_length_angstrom": {"mean": 2.427, "standard_error": 0.004, "cells": 4}, "formation_energy_ev_per_atom": {"mean": -0.387, "standard_error": 0.003, "cells": 4}, "reuss_lower_bound_on_youngs_modulus_gpa": null, "neighbours": {"Ga": {"Se": {"number": 4.0, "median_distance_angstrom": 2.436}}, "Se": {"Ga": {"number": 1.634, "median_distance_angstrom": 2.436}, "Se": {"number": 0.81, "median_distance_angstrom": 2.388}}}, "spectrum": {"note": "Near and below the gap it includes the defect states that so fast a quench leaves. There one cell's transition can dominate, and so coarse a mesh can exaggerate it.", "photon_energy_ev": [0.5, 1.0, 1.5, 2.0, 2.5, 3.0, 3.5, 4.0, 4.5], "epsilon_2": [0.0, 0.0, 0.068, 0.829, 2.999, 5.185, 6.093, 6.685, 7.018]}, "each_cells_hse06_gap_between_levels_at_gamma_ev": [1.532, 1.61, 1.83, 1.462], "hse06_shift_of_the_spectrum_ev": 0.575, "each_cells_refractive_index": [2.583, 2.55, 2.667, 2.637], "notes_on_the_results": {"why_null": "Values of youngs_modulus_gpa and reuss_lower_bound_on_youngs_modulus_gpa that aren't known to be sound are left out.", "remarks": ["HSE06's highest filled and lowest empty levels at Γ may be a defect's.", "HSE06's shift is how much further apart it puts the six levels on each side of the gap, on average, than r²SCAN does.", "Tauc's line is fitted to the cells' mean r²SCAN spectrum of independent electrons, raised by HSE06's shift, where α is 100,000 to 400,000 cm⁻¹.", "The cells that have a spectrum have a mean density of 4.536 g/cm³.", "The index depends on the place and the shape of its cut. With a linear ramp from 0.2 eV below the cut to 0.2 eV above it, in place of the cap, it would be 2.610."]}, "run_times": ["melt and quench on a learned NEP in LAMMPS, and an anneal on PET-MAD-S 1.6, of which only 4 hot melts are used here, 6 runs (97 to 103 atoms): 1,382 to 1,826 s each on 4 vCPUs (AMD EPYC).", "r²SCAN+rVV10 dynamics in the DFT code, for one of a quench's four stages, 16 runs (97 to 103 atoms): 178 to 384 s each on one H100.", "r²SCAN+rVV10 relaxation, 4 runs (97 to 103 atoms): 89 to 126 s each on 8 vCPUs (AMD EPYC).", "r²SCAN optical spectrum and HSE06 levels in the DFT code, 4 runs (97 to 103 atoms): 108 to 273 s each on 16 vCPUs (AMD EPYC, Intel Xeon).", "r²SCAN+rVV10 elastic constants in the DFT code, with the ions' moves proposed by the learned potential PET-MAD-S 1.6, 4 runs (97 to 103 atoms): 183 to 590 s each on 16 vCPUs (AMD EPYC, Intel Xeon).", "r²SCAN response to a field in the DFT code, 4 runs (97 to 103 atoms): 21 to 29 s each on one H100.", "r²SCAN+rVV10 force constants in the DFT code, along moves proposed by the learned potential PET-MAD-S 1.6, 4 runs (97 to 103 atoms): 173 to 212 s each on 16 vCPUs (Intel Xeon)."]}